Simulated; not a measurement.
{"formula": "Na2PdSeS", "space_group": "Cmc2_1", "property": "relaxed structure and formation energy", "method": {"name": "r²SCAN", "program": "dft", "known_error": "On compounds other than oxides and halides in our tests, it missed measured formation enthalpies by 0.06 eV per atom and volumes by 1.6% on average. Its competing phases and elements may have used any of our builds. Put on one zero, their energies agreed within 0.13 meV per atom in nine of ten, but about one magnetic run in fifty ended in another state."}, "notes": ["A learned potential took the relaxation's first steps, and DFT finished it. No distortion of lower symmetry was looked for, except any that an order of spins or orbitals brings, so the crystal may be unstable against one.", "The hull is built from a list of measured and predicted phases of these elements, in the same method. Most of those were relaxed by a learned potential and then loosely by DFT, which in a few left the potential's cell as it was.", "In our tests the cohesive energies of 22 transition metals missed by 0.4 eV per atom on average, and a compound carries its elements' errors in proportion.", "A label such as Na1 counts that element's sites, in the structure's order.", "Our list of phases has no other structure of this formula, so none was compared."], "structure": {"cell": {"a": 3.615, "b": 10.464, "c": 11.253}, "sites": [["Na", "4a", 0, 0.0723, 0], ["Na", "4a", 0, 0.3242, 0.2073], ["Pd", "4a", 0, 0.3625, 0.8863], ["Se", "4a", 0, 0.0486, 0.2619], ["S", "4a", 0, 0.2178, 0.5025]], "relaxed_in": "r²SCAN", "before_relaxation": {"source": "a calculated one, made by putting other elements into a structure from the Materials Project or the Crystallography Open Database and relaxing it with the learned potential PET-OMat", "space_group": "Cmc2_1", "cell": {"a": 3.639, "b": 10.625, "c": 11.314}, "sites": [["Na", "4a", 0, 0.0737, 0], ["Na", "4a", 0, 0.3232, 0.2088], ["Pd", "4a", 0, 0.3624, 0.8882], ["Se", "4a", 0, 0.0499, 0.2634], ["S", "4a", 0, 0.2165, 0.5037]]}}, "values": {"formation_energy_eV_per_atom": -0.969, "energy_above_hull_meV_per_atom": 5, "cohesive_energy_eV_per_atom": 3.32, "band_gap_eV": 1.04, "gap_is_direct": false, "least_direct_gap_eV": 1.51, "density_g_per_cm3": 4.11, "volume_Å3_per_atom": 21.29, "magnetic_order": "none", "dimensions_of_bonding": 3, "is_polar": true, "nearest_neighbours_Å": {"Pd–S": 2.38, "Pd–Se": 2.47, "Na–S": 2.84, "Na–Se": 2.95}, "neighbours": {"Na1": "3 S (2 at 2.84 and 1 at 3.04 Å) and 2 Se at 2.96 Å", "Na2": "3 Se (1 at 2.95 and 2 at 3.03 Å), 3 S (2 at 2.96 and 1 at 3.50 Å), 2 Pd at 3.34 Å and 3 Na (1 at 3.52 and 2 at 3.62 Å) [distorted NaSe₃S₃ trigonal prism]", "Pd": "2 S at 2.38 Å and 2 Se at 2.47 Å [PdS₂Se₂ square, angles 84 to 99°]", "Se": "2 Pd at 2.47 Å (94° apart) and 5 Na (1 at 2.95, 2 at 2.96 and 2 at 3.03 Å)", "S": "2 Pd at 2.38 Å (99° apart) and 6 Na (5 at 2.84 to 3.04 and 1 at 3.50 Å)"}, "shortest_distances_of_other_pairs_Å": {"Na–Pd": 3.12, "Pd–Pd": 3.62}, "lowest_mixture_of_other_formulas": [{"formula": "Na2PdS2", "space_group": "Cmc2_1", "share_of_atoms": 0.5, "formation_energy_eV_per_atom": -0.996, "structure_is_from": "the Materials Project"}, {"formula": "Na2PdSe2", "space_group": "Cmc2_1", "share_of_atoms": 0.5, "formation_energy_eV_per_atom": -0.953, "structure_is_from": "the Materials Project"}], "energy_above_that_mixture_meV_per_atom": 5}, "notes_on_the_results": {"notes": ["Through its 2 Se and 3 S, Na1 shares a face with 1 Na, edges with 5 Na and 3 Pd, and corners with 10 Na (Na–S/Se–Na 79 to 160°) and 4 Pd. Through its 3 Se and 3 S, Na2 shares a face with 1 Na, edges with 7 Na and 4 Pd, and corners with 10 Na (Na–S/Se–Na 121 to 142°) and 4 Pd. Through its 2 Se and 2 S, Pd shares edges with 7 Na and 2 Pd, and corners with 8 Na.", "The formation energy is relative to bcc Na, fcc Pd (ferromagnetic in r²SCAN, unlike the real metal; the moments lower that metal by about 10 meV per Pd atom), trigonal Se and orthorhombic S₈.", "No moments survive from a start with parallel spins.", "The band gap is indirect, from the zone-boundary point k = (0, 1, 0) to a point near k = (0.25, 0, 0.03). The least direct gap lies at a point near k = (0.22, 0.04, 0.02). Here k is in the reciprocal axes of the conventional cell.", "At its size, the gap in r²SCAN is typically 20 to 40% too narrow, by our tests, and can be under half the real one."]}, "run_times": {"relaxation_and_ground_state": ["The learned potential PET-MAD, first guess at the structure, which DFT may not use (10 atoms): 10 s on 4 vCPUs (Intel Xeon).", "r²SCAN single point, 2 runs (10 atoms): 24 s (48 k-points, spin-polarised) and 32 s (180 k-points) on 4 vCPUs (Intel Xeon).", "r²SCAN relaxation (10 atoms, 48 k-points, 5 steps): 23 s on 4 vCPUs (Intel Xeon).", "r²SCAN single point with band energies, 3 runs (10 atoms, 48 k-points): from 25 s (bands at 27 k-points) to 45 s (bands at 77 k-points) on 4 vCPUs (Intel Xeon), summing to 1.8 min.", "Together these used 13 vCPU-minutes."]}}